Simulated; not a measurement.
{"formula": "MgCd2I6", "space_group": "C2/m", "property": "relaxed structure and formation energy", "method": {"name": "r²SCAN+rVV10", "program": "our DFT code", "known_error": "On layered crystals in our tests, it missed measured formation enthalpies by 0.08 eV per atom and volumes by 1.9% on average. Its competing phases and elements may have used any of our builds. Put on one zero, their energies agreed within 0.13 meV per atom in nine of ten, but about one magnetic run in fifty ended in another state."}, "notes": ["A learned potential took the relaxation's first steps, and DFT finished it. No distortion of lower symmetry was looked for, except any that an order of spins or orbitals brings, so the crystal may be unstable against one.", "The values with spin–orbit coupling rest on a further run, with no atom moved. All the others leave it out. In our tests on six compounds, our DFT code and VASP differed by 0.01 eV per atom on average in the coupling's effect on the formation energy.", "The hull is built from a list of measured and predicted phases of these elements, in the same method. Most of those were relaxed by a learned potential and then loosely by DFT, which in a few left the potential's cell as it was.", "A label such as I1 counts that element's sites, in the structure's order.", "The formation energy is relative to hcp Mg, hcp Cd and solid I₂.", "Our list of phases has no other structure of this formula, so none was compared.", "The gap of a halide in r²SCAN+rVV10 is typically 25 to 35% too narrow, by our tests.", "With spin–orbit coupling a gap in r²SCAN+rVV10 is usually too narrow, so it needn't be nearer the real one than the gap without."], "structure": {"cell": {"a": 18.419, "b": 4.216, "c": 8.462, "beta": 103.44}, "sites": [["Mg", "2a", 0, 0, 0], ["Cd", "4i", 0.3336, 0, 0.6674], ["I", "4i", 0.1637, 0, 0.0809], ["I", "4i", 0.1666, 0, 0.5828], ["I", "4i", 0.5008, 0, 0.7585]], "relaxed_in": "r²SCAN+rVV10", "before_relaxation": {"source": "a calculated one from the Alexandria database", "space_group": "C2/m", "cell": {"a": 19.53, "b": 4.27, "c": 9.053, "beta": 107.37}, "sites": [["Mg", "2a", 0, 0, 0], ["Cd", "4i", 0.3345, 0, 0.6662], ["I", "4i", 0.1586, 0, 0.0924], ["I", "4i", 0.1712, 0, 0.5726], ["I", "4i", 0.4974, 0, 0.7711]]}}, "values": {"formation_energy_eV_per_atom": -0.878, "energy_above_hull_meV_per_atom": 3, "cohesive_energy_eV_per_atom": 2.34, "band_gap_eV": 2.6, "gap_is_direct": false, "least_direct_gap_eV": 2.79, "density_g_per_cm3": 5.25, "volume_Å3_per_atom": 35.51, "magnetic_order": "none", "formation_energy_with_spin_orbit_eV_per_atom": -0.862, "band_gap_with_spin_orbit_eV": 2.4, "least_direct_gap_with_spin_orbit_eV": 2.54, "dimensions_of_bonding": 2, "is_polar": false, "nearest_neighbours_Å": {"Mg–I": 2.93, "Cd–I": 2.99}, "neighbours": {"Mg": "6 I (2 at 2.93 and 4 at 2.94 Å) [MgI₆ octahedron]", "Cd": "6 I (5 at 2.99 and 1 at 3.00 Å) [CdI₆ octahedron]", "I1": "1 Mg at 2.93 Å and 2 Cd at 2.99 Å", "I2": "3 Cd at 2.99 Å", "I3": "2 Mg at 2.94 Å and 1 Cd at 3.00 Å"}, "lowest_mixture_of_other_formulas": [{"formula": "CdI2", "space_group": "P6_3mc", "share_of_atoms": 0.667, "formation_energy_eV_per_atom": -0.71, "structure_is_from": "the Materials Project"}, {"formula": "MgI2", "space_group": "P-3m1", "share_of_atoms": 0.333, "formation_energy_eV_per_atom": -1.223, "structure_is_from": "the Materials Project"}], "energy_above_that_mixture_meV_per_atom": 3}, "notes_on_the_results": {"notes": ["Through its 6 I, Mg shares edges with 2 Mg and 4 Cd. Through its 6 I, Cd shares edges with 2 Mg and 4 Cd.", "The strongest bonds, judged by their lengths, form layers, and the shortest contact between those is I–I at 4.23 Å.", "No moments survive from a start with parallel spins.", "The band gap is indirect, from a point near k = (1.15, 0.14, −0.37) to the zone-boundary point k = (0.5, 0.5, 0). The least direct gap lies at the zone-boundary point k = (0.5, 0.5, 0). Here k is in the reciprocal axes of the conventional cell."]}, "run_times": {"relaxation_and_ground_state": ["The learned potential PET-MAD, first guess at the structure, which DFT may not use (9 atoms): 13 s on 4 vCPUs (AMD EPYC).", "Our DFT code, r²SCAN+rVV10 single point, 2 runs (9 atoms): 13 s (24 k-points) and 25 s (36 k-points, spin-polarised) on 4 vCPUs (Intel Xeon).", "Our DFT code, r²SCAN+rVV10 relaxation, 2 runs (9 atoms): 13 s (36 k-points, 6 steps) and 16 s (135 k-points, 2 steps) on 16 vCPUs (Intel Xeon).", "Our DFT code, r²SCAN+rVV10 single point with band energies, 2 runs (9 atoms, 36 k-points): 7 s (bands at 59 k-points) and 11 s (bands at 87 k-points) on 16 vCPUs (Intel Xeon).", "Our DFT code, r²SCAN+rVV10 single point with band energies (9 atoms, 36 k-points, bands at 30 k-points): 26 s on 4 vCPUs (Intel Xeon).", "Our DFT code, r²SCAN+rVV10+SOC single point with band energies, 2 runs (9 atoms, 24 k-points): 8 s (bands at 11 k-points) and 12 s (with a search for the band edges over many further k-points) on 16 vCPUs (Intel Xeon).", "Together these used 23 vCPU-minutes."]}}